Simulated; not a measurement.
{"title": "On amorphous AlOF, AlCl₃ hands one Cl to one Al atom, and leaves with one of the surface's halogen atoms", "sort": "barrier of a ligand exchange", "process": "A model of a step in thermal atomic layer etching. Materials and reagents are varied systematically, so this pair needn't be a known or workable etch.", "equation": "F* + AlCl₃ → Cl* + AlFCl₂", "notation": "A star marks what is bound to the surface. Each gas is the one written molecule, though some would condense or form dimers, as those of Al and Ga do strongly.", "surface": "amorphous AlOF. The reacting atom is one of the top Al atoms, chosen for its bonds to F. It starts with 4 F and 2 O as neighbours, of which 1 F is terminal. Only paths that hand the ligand to that atom were searched. A deeper search found a form 0.21 eV lower in r²SCAN+rVV10, from which no path was sought.", "series": [{"series": "On fluorides and fluorinated surfaces, AlCl₃ hands one Cl to a metal atom, and leaves with one of the surface's halogen atoms", "what_changes": "the surface", "here": "amorphous AlOF"}, {"series": "On amorphous AlOF, a reagent hands one Cl to one Al atom, and leaves with one of the surface's halogen atoms", "what_changes": "the reagent", "here": "AlCl₃"}, {"series": "On amorphous AlOF, MCl₃ hands one Cl to one Al atom, and leaves with one of the surface's halogen atoms", "what_changes": "the central atom M", "here": "Al"}, {"series": "On amorphous AlOF, a compound of Al hands one Cl to one Al atom, and leaves with one of the surface's halogen atoms", "what_changes": "the ligands that stay", "here": "AlCl₃"}, {"series": "On amorphous AlOF, AlL₃ hands one L to one Al atom, and leaves with one of the surface's halogen atoms", "what_changes": "the ligand L", "here": "Cl"}], "method": {"slab": "The slab is the lowest of 16 melts that were quenched within about 25 ps by the learned potential PET-MAD with D3(BJ). Both its sides were relaxed in r²SCAN+rVV10 before its lowest atoms were held. For this record DFT relaxed all but the 50 held atoms of the slab's 108 (Al₃₆O₃₆F₃₆), in a periodic cell of 11.80 by 11.80 Å at 90° (1.39 nm²) that is 25 Å high.", "dft": "Plane-wave PAW DFT in our DFT code, with a cutoff of 570 eV (around which the plane waves fade out), the Γ point alone, Gaussian smearing of 0.02 eV and a dipole correction. Each gas is one molecule in a box, at the same cutoff. Structures were converged on r²SCAN+rVV10's own forces, to 0.03 eV/Å unless a doubt says otherwise, by our optimiser, in which a learned potential only chooses the next point. Each energy is then a single point with a search for lower electronic states, magnetic ones included. The values in HSE06-D3(BJ), rev-vdW-DF2, RPBE and ωB97M-V are such single points on r²SCAN+rVV10's structures, and not those methods' own minima or saddles. RPBE has no dispersion term, so can put a state that dispersion binds, as it does a large adsorbed molecule, far too high. VASP 6.6.1 repeated r²SCAN+rVV10's single points, with its own PAW datasets and a cutoff of 600 eV.", "search": "Paths were searched with the potential PET-MAD (PET-MAD-S 1.6, learned from r²SCAN without spin), with D3(BJ) added. From 45 choices of reacting atoms it relaxed 195 poses with the bonds half made, tried to climb from 34 of them to saddles, and drove the bonds from 20 other starts, and found 35 paths, repeats included. The choices were of these sorts: Al goes to a terminal F of the same Al atom; Al goes to a bridging F of the same Al atom; Al goes to a terminal F that isn't bonded to that Al atom; Al goes to a bridging F that isn't bonded to that Al atom. 4 of the lowest paths were then tried in the DFT run that was kept. The record gives one that runs downhill from the gas if there is one, and otherwise the lowest, preferring those without side reactions. Each saddle has a negative curvature in DFT, and was followed down on both sides. A lower path, or another reaction altogether, may exist. Any barrier between the gas and the path's start wasn't searched for in DFT. Where a path's products lie above its saddle, it was ranked mostly by their energy in the potential. The potential also searched for deeper bound states, from about 30 starts in which the ligand had already passed. DFT relaxed the adsorbed complex from a given start, which was adapted from a like gas's structure on this face. DFT relaxed the deeper bound state itself from a given start, which was adapted from a like gas's structure on this face.", "zero_point_terms": "They are harmonic, from the vibrations of 13 atoms at and around the reacting bonds, with all the others held.", "warnings": "The optimiser's points go through the program's interface for dynamics, which can warn of a trajectory's energy whenever the search jumps to an unrelated structure. A real change of electronic state at a given structure shows against its single point, and is then listed as a doubt."}, "known_errors": ["This sort missed our check against the temperatures at which chlorosilanes begin to exchange Cl for F on fluoride powders, which tests only an order. Over 14 cases, the path's highest point over the free reagent in r²SCAN+rVV10 put 16 of 22 like pairs (73%) in the measured order, where the mark was 75% and chance gives 50%. No other reagent or sort of surface was tested. Si(CH₃)₄, which doesn't react, lay above SiCl₄ on 5 of the 5 fluorides that have both values, where the mark was 5 of 6. No single step's measured barrier was found.", "A search with twice the effort and another seed led DFT to a highest saddle or a product over 0.1 eV lower in 8 of 28 repeated cases (by up to 1.19 eV), and to another sort of outcome in 3. On bare oxides alone, it found a lower one in 4 of 7. A finer k-mesh changed 14 cases' energies by 0.003 eV on average (0.4% of their mean size), and by at most 0.01.", "Molecules and crystals passed our check of the changes between like cases, against measured or tabulated enthalpies, which include the vibrations that these energies lack. r²SCAN+rVV10's mean errors, with their shares of the enthalpies' mean size, were 0.17 eV (5%) for 19 sublimations of halides, 0.10 eV (9%) for 13 gaseous dimers and adducts, 0.31 eV (33%) for 9 gas reactions that each exchange two to four F for Cl (half of it from InF₃ alone) and 0.33 eV (35%) for 4 reactions that form gaseous acetylacetonates. In the first two groups its values mostly lie above the enthalpies. On r²SCAN+rVV10's structures the four shares were 4, 8, 50 and 52% in HSE06-D3(BJ); 11, 10, 39 and 46% in rev-vdW-DF2; 43, 42, 41 and 53% in RPBE; 4, 5, 35 and 24% in ωB97M-V.", "Energies are electronic ones, extrapolated to no smearing, with no zero-point, thermal or entropy terms and no spin–orbit coupling. They hold for this slab and coverage, and the slab's size wasn't varied for this case."], "doubts": ["An amorphous surface has many unlike sites, and this is one site of one small model.", "Some of these results are doubtful; see the notes after them."], "reacting_bonds": {"site_and_mechanism": "Al goes to a terminal F that isn't bonded to that Al atom", "bonds_to_form": ["Cl110–Al1", "Al109–F56"], "bonds_to_break": ["Al109–Cl110"]}, "outcome": "Two saddles were found on the path. This path's largest rise is from the adsorbed complex to the products apart. Off this path, a larger rise is the leaving molecule's desorption (with any later settling of the surface), after the exchange, from the most strongly bound state that was found.", "values": [{"quantity": "barrier, for a part of the step"}, {"quantity": "saddle's energy from the gas, for a part of the step"}, {"quantity": "reverse barrier, for a part of the step"}, {"quantity": "largest rise", "definition": "Each method's own largest rise from one state to a later one, between the reactants and the products, among the path's states that it calculated. In r²SCAN+rVV10 it's from the adsorbed complex to the products apart.", "eV": {"r²SCAN+rVV10": 2.32, "HSE06-D3(BJ)": 2.24, "rev-vdW-DF2": 2.05, "RPBE": 1.6, "ωB97M-V": 2.25, "r²SCAN+rVV10 in VASP": 2.34}, "agreement": "The slab's 4 methods with dispersion span 0.27 eV, or 12% of r²SCAN+rVV10's value.", "zero_point_term_to_add_eV": {"r²SCAN+rVV10": -0.05}}, {"quantity": "adsorption energy", "definition": "The energy of the adsorbed complex less that of the reactants apart. It's negative where the gas binds. That state is a chemically bound adduct, with Al109–F71 formed. The whole face wasn't searched.", "eV": {"r²SCAN+rVV10": -2.22, "HSE06-D3(BJ)": -2.2, "rev-vdW-DF2": -1.97, "RPBE": -1.15, "ωB97M-V": -2.19, "r²SCAN+rVV10 in VASP": -2.23}, "agreement": "The slab's 4 methods with dispersion agree on the sign, and span 0.25 eV, or 11% of r²SCAN+rVV10's value. RPBE, without dispersion, has the same sign as r²SCAN+rVV10.", "zero_point_term_to_add_eV": {"r²SCAN+rVV10": 0.04}}, {"quantity": "reaction energy", "definition": "The energy of the products apart less that of the reactants apart. It's negative where the step releases energy. The surface after was relaxed from this path's end, and may not be in its lowest form.", "eV": {"r²SCAN+rVV10": 0.1, "HSE06-D3(BJ)": 0.04, "rev-vdW-DF2": 0.08, "RPBE": 0.22, "ωB97M-V": 0.05, "r²SCAN+rVV10 in VASP": 0.11}, "agreement": "The slab's 4 methods with dispersion agree on the sign, and span 0.06 eV. RPBE, without dispersion, has the same sign as r²SCAN+rVV10.", "zero_point_term_to_add_eV": {"r²SCAN+rVV10": -0.01}}, {"quantity": "reaction energy before anything leaves", "definition": "The energy of the path's end less that of the reactants apart.", "eV": {"r²SCAN+rVV10": -1.68, "HSE06-D3(BJ)": -1.65, "rev-vdW-DF2": -1.44, "RPBE": -0.7, "ωB97M-V": -1.67, "r²SCAN+rVV10 in VASP": -1.7}, "agreement": "The slab's 4 methods with dispersion agree on the sign, and span 0.24 eV, or 14% of r²SCAN+rVV10's value. RPBE, without dispersion, has the same sign as r²SCAN+rVV10.", "zero_point_term_to_add_eV": {"r²SCAN+rVV10": 0.03}}, {"quantity": "desorption energy of what leaves", "definition": "The energy of the products apart less that of the path's end. It includes the surface's relaxation afterwards, and no barrier to it was searched for.", "eV": {"r²SCAN+rVV10": 1.79, "HSE06-D3(BJ)": 1.69, "rev-vdW-DF2": 1.51, "RPBE": 0.92, "ωB97M-V": 1.72, "r²SCAN+rVV10 in VASP": 1.81}, "agreement": "The slab's 4 methods with dispersion agree on the sign, and span 0.28 eV, or 16% of r²SCAN+rVV10's value. RPBE, without dispersion, has the same sign as r²SCAN+rVV10.", "zero_point_term_to_add_eV": {"r²SCAN+rVV10": -0.03}}, {"quantity": "reaction energy once the surface has settled", "definition": "The same equation's energy, with the surface after in the lowest form that was found for the ligand on that atom. It was relaxed by DFT, at a cutoff of 570 eV throughout, and no path to it was calculated. This record's doubts don't cover that form. It counts from the lower form of the starting surface, and not from the path's own. In that form, 1 of the surface's own O has changed site. That state's energy includes this, on which the methods can differ much. Any moves count from a rebuilt surface, 0.21 eV below the prepared one in r²SCAN+rVV10, in which the Al atom has 4 F and 2 O as neighbours. An O and an F have also traded sites about 5 Å from that atom, which gives 0.05 eV of that gain.", "eV": {"r²SCAN+rVV10": 0.05, "rev-vdW-DF2": 0.08, "RPBE": 0.18, "HSE06-D3(BJ)": 0.02, "ωB97M-V": 0.05}, "agreement": "The slab's 4 methods with dispersion agree on the sign, and span 0.06 eV. RPBE, without dispersion, has the same sign as r²SCAN+rVV10."}, {"quantity": "energy of the deepest bound state that was found", "definition": "From the reactants apart. DFT relaxed it from a given start. The way into it wasn't calculated. In it the exchange is done, and the molecule that is to leave is still adsorbed. It has the bonds Al1–Cl110 2.62, Al3–Cl110 2.21, Al34–F71 1.84, F56–Al109 1.78, F71–Al109 1.79, Al109–Cl111 2.11 and Al109–Cl112 2.06 Å.", "eV": {"r²SCAN+rVV10": -2.57, "HSE06-D3(BJ)": -2.55, "rev-vdW-DF2": -2.27, "RPBE": -1.31, "ωB97M-V": -2.58, "r²SCAN+rVV10 in VASP": -2.58}, "agreement": "The slab's 4 methods with dispersion agree on the sign, and span 0.31 eV, or 12% of r²SCAN+rVV10's value. RPBE, without dispersion, has the same sign as r²SCAN+rVV10."}, {"quantity": "rise from that state", "definition": "The energy of the leaving gas and the surface after the step, less that state's. It is the leaving molecule's desorption (with any later settling of the surface), after the exchange, from the most strongly bound state that was found. It matters only if the molecule reaches that state. The other values count from the path's own states.", "eV": {"r²SCAN+rVV10": 2.68, "HSE06-D3(BJ)": 2.59, "rev-vdW-DF2": 2.35, "RPBE": 1.53, "ωB97M-V": 2.63, "r²SCAN+rVV10 in VASP": 2.69}, "agreement": "The slab's 4 methods with dispersion span 0.33 eV, or 12% of r²SCAN+rVV10's value."}], "notes": ["Where two minima follow each other on the path, the saddle between them wasn't located. They can differ in conformation or in bonding.", "The bond Al109–F56 is already made at the path's start, so the reagent is chemically bound there, and any barrier to that bond's forming is unknown.", "The first search's path had its top at -0.63 eV from the reactants apart in r²SCAN+rVV10, and a saddle at which none of the step's bonds was clearly changing. So the search was repeated from another seed. That gave a path whose saddles and end reach -0.34 eV, and whose reaction energy is +0.10 eV. It may have had no saddle, or a higher start. It was less sound or not clearly better, so this record gives the first. The first's reaction energy is +0.10 eV.", "No rate is given, since the barrier or the vibrations that were calculated don't support one."], "states": {"about": "All of these are r²SCAN+rVV10's, unless a key names another method. An atom's number is its place in the cell, and a bonded neighbour is any atom within about 1.3 times the sum of the covalent radii, which at a saddle can be a mere contact. Energies count from the surface before the step, with any arriving gas far away. An imaginary wavenumber is from DFT's curvature along a direction that the optimiser's model gave, so its size is a lower limit. A slab's gap and edges are those of the whole thin slab at its k-points, surface states and underside included, so they aren't the material's own. Where a molecule has no bound empty level, its LUMO is a state of its box. The dipole is the whole cell's, and is positive where its positive end is on top.", "in_order": [{"state": "the surface before the step", "is": "a minimum", "bonded_neighbours_Å": {"Al1": "F51 1.69, F59 1.93, F38 1.98, F57 2.08, O92 1.82, O83 1.91", "F56": "Al30 1.64"}, "bader_charges_e": {"Al1": 2.63, "F56": -0.87}, "gap_eV": {"r²SCAN+rVV10": 4.65, "HSE06-D3(BJ)": 5.74}, "band_edges_from_the_vacuum_eV": {"r²SCAN+rVV10": {"highest_filled": -7.95, "lowest_empty": -3.31}, "HSE06-D3(BJ)": {"highest_filled": -8.81, "lowest_empty": -3.07}}, "dipole_e_Å": -0.02}, {"state": "the arriving gas", "is": "a molecule of AlCl₃", "lengths_Å": {"Al109–Cl110": 2.07}, "bonded_neighbours_Å": {"Al109": "Cl111 2.07, Cl112 2.07, Cl110 2.07", "Cl110": "Al109 2.07"}, "bader_charges_e": {"Al109": 2.44, "Cl110": -0.81}, "homo_lumo_gap_eV": {"r²SCAN+rVV10": 6.51, "HSE06-D3(BJ)": 7.14}}, {"state": "the adsorbed complex", "is": "a minimum off the path, the lowest that was found with the gas whole, which may lie at another site", "energy_eV": -2.22, "lengths_Å": {"Al109–Cl110": 2.24, "Al109–F71": 1.78, "Cl110–Al35": 2.29}, "bonded_neighbours_Å": {"Al35": "O104 1.80, O102 1.83, F37 1.80, F41 1.81, Cl110 2.29", "F71": "Al109 1.78, Al34 1.83", "Al109": "F71 1.78, Cl112 2.07, Cl111 2.11, Cl110 2.24", "Cl110": "Al109 2.24, Al35 2.29"}, "bader_charges_e": {"Al35": 2.6, "F71": -0.91, "Al109": 2.51, "Cl110": -0.82, "sum over the atoms from the gas": 0.07}, "gap_eV": {"r²SCAN+rVV10": 4.62, "HSE06-D3(BJ)": 5.72}, "dipole_e_Å": 0.07, "other_bonds_since_the_reactants": "Al17–F54, Al35–Cl110 and F71–Al109 formed, and Al35–F54 parted"}, {"state": "the path's start", "is": "a minimum", "energy_eV": -1.46, "lengths_Å": {"Cl110–Al1": 3.93, "Al109–F56": 1.84, "Al109–Cl110": 2.1}}, {"state": "saddle 1", "is": "a saddle", "energy_eV": -1.36, "lengths_Å": {"Cl110–Al1": 2.99, "Al109–F56": 1.81, "Al109–Cl110": 2.14}, "angles_deg": {"Al109–Cl110–Al1": 107, "Cl110–Al109–F56": 102}, "imaginary_wavenumber_per_cm": 30, "bonded_neighbours_Å": {"Al1": "F51 1.81, F38 1.88, F59 1.90, O83 1.84, O92 1.85", "F56": "Al30 1.75, Al109 1.81", "Al109": "F56 1.81, Cl111 2.08, Cl112 2.11, Cl110 2.14", "Cl110": "Al109 2.14"}, "bader_charges_e": {"Al1": 2.63, "F56": -0.91, "Al109": 2.5, "Cl110": -0.81}, "gap_eV": {"r²SCAN+rVV10": 4.49, "HSE06-D3(BJ)": 5.38}, "dipole_e_Å": -0.42, "other_bonds_since_the_reactants": "Al30–F51 formed, and Al1–F57 parted"}, {"state": "intermediate 1", "is": "a minimum", "energy_eV": -1.38, "lengths_Å": {"Cl110–Al1": 2.59, "Al109–F56": 1.8, "Al109–Cl110": 2.19}, "other_bonds_since_the_reactants": "Al30–F51 formed, and Al1–F57 parted"}, {"state": "intermediate 2", "is": "a minimum", "energy_eV": -1.35, "lengths_Å": {"Cl110–Al1": 2.56, "Al109–F56": 1.77, "Al109–Cl110": 3.5}, "other_bonds_since_the_reactants": "Al3–Cl110, Al31–F57 and F51–Al109 formed, and Al1–F57 and Al3–F57 parted"}, {"state": "saddle 2", "is": "a saddle", "energy_eV": -0.63, "lengths_Å": {"Cl110–Al1": 2.54, "Al109–F56": 1.75, "Al109–Cl110": 4.13}, "angles_deg": {"Al109–Cl110–Al1": 75, "Cl110–Al109–F56": 132}, "imaginary_wavenumber_per_cm": 37, "bonded_neighbours_Å": {"Al1": "F38 1.65, F59 1.85, O92 1.77, O83 1.84, Cl110 2.54", "F56": "Al109 1.75, Al30 1.93", "Al109": "F56 1.75, F51 1.80, Cl111 2.07, Cl112 2.07", "Cl110": "Al3 2.19, Al1 2.54"}, "bader_charges_e": {"Al1": 2.6, "F56": -0.89, "Al109": 2.53, "Cl110": -0.81}, "gap_eV": {"r²SCAN+rVV10": 4.71, "HSE06-D3(BJ)": 5.81}, "dipole_e_Å": -0.03, "other_bonds_since_the_reactants": "Al3–Cl110, Al30–F51, Al31–F57 and F51–Al109 formed, and Al1–F51, Al1–F57, Al3–F57 and Al31–F38 parted"}, {"state": "the path's end", "is": "a minimum", "energy_eV": -1.68, "lengths_Å": {"Cl110–Al1": 2.57, "Al109–F56": 1.75, "Al109–Cl110": 4.98}, "bonded_neighbours_Å": {"Al1": "F38 1.78, F57 1.92, F59 1.94, O92 1.84, O83 1.85, Cl110 2.57", "F56": "Al109 1.75, Al30 1.91", "Al109": "F56 1.75, F51 1.77, Cl111 2.08, Cl112 2.08", "Cl110": "Al3 2.20, Al1 2.57"}, "bader_charges_e": {"Al1": 2.62, "F56": -0.9, "Al109": 2.54, "Cl110": -0.82}, "gap_eV": {"r²SCAN+rVV10": 4.64, "HSE06-D3(BJ)": 5.73}, "dipole_e_Å": -0.18, "other_bonds_since_the_reactants": "Al3–Cl110, Al30–F38, Al30–F51, Al31–F57 and F51–Al109 formed, and Al1–F51, Al3–F57 and Al31–F38 parted"}, {"state": "the surface after the step", "is": "a minimum", "lengths_Å": {"Cl110–Al1": 2.6}, "bonded_neighbours_Å": {"Al1": "F38 1.71, F57 1.93, F59 1.96, O92 1.83, O83 1.86, Cl110 2.60", "Cl110": "Al3 2.19, Al1 2.60"}, "bader_charges_e": {"Al1": 2.62, "Cl110": -0.82}, "gap_eV": {"r²SCAN+rVV10": 4.67, "HSE06-D3(BJ)": 5.76}, "band_edges_from_the_vacuum_eV": {"r²SCAN+rVV10": {"highest_filled": -8.01, "lowest_empty": -3.34}, "HSE06-D3(BJ)": {"highest_filled": -8.86, "lowest_empty": -3.1}}, "dipole_e_Å": -0.07, "other_bonds_since_the_reactants": "Al3–Cl110, Al30–F38, Al30–F51 and Al31–F57 formed, and Al1–F51, Al3–F57 and Al31–F38 parted"}, {"state": "the leaving gas", "is": "a molecule of AlCl₂F", "lengths_Å": {"Al109–F56": 1.63}, "bonded_neighbours_Å": {"F56": "Al109 1.63", "Al109": "F56 1.63, Cl111 2.06, Cl112 2.06"}, "bader_charges_e": {"F56": -0.87, "Al109": 2.5}, "homo_lumo_gap_eV": {"r²SCAN+rVV10": 6.72, "HSE06-D3(BJ)": 7.36}}]}, "structures": {"about": "Positions in Å of the reacting groups and the atoms that hold them, with the vacuum along +z. The minima and saddles are r²SCAN+rVV10's. The slab is periodic in its plane, so two bonded atoms may be printed a cell apart.", "the path's start": "Al1 8.33 4.40 13.29; Al3 8.20 7.26 13.66; Al30 7.54 0.58 14.16; F38 10.26 4.66 13.21; F51 8.53 2.84 13.97; F56 7.81 1.13 15.77; F57 8.68 5.91 14.67; F59 6.56 4.74 13.94; O83 7.49 3.70 11.72; O92 8.26 5.94 12.30; Al109 7.10 2.17 17.11; Cl110 8.38 3.84 17.18; Cl111 7.08 0.87 18.74; Cl112 5.22 2.56 16.21", "saddle 1": "Al1 8.34 4.26 13.19; Al3 8.27 7.36 13.68; Al30 7.60 0.73 14.09; F38 10.20 4.52 13.23; F51 8.48 2.54 13.71; F56 7.71 1.24 15.75; F57 9.25 6.52 14.73; F59 6.67 4.76 13.95; O83 7.48 3.69 11.67; O92 8.29 5.92 12.38; Al109 7.33 2.62 16.87; Cl110 8.67 4.13 16.15; Cl111 7.75 1.91 18.78; Cl112 5.32 3.00 16.35", "saddle 2": "Al1 8.21 4.37 13.22; Al3 8.28 7.24 13.71; Al30 7.42 0.51 14.32; F38 9.45 3.32 13.47; F51 8.29 1.93 15.09; F56 6.62 0.76 16.05; F57 10.84 5.63 13.68; F59 6.50 4.61 13.90; O83 7.39 3.68 11.72; O92 8.34 5.91 12.35; Al109 7.59 2.04 16.74; Cl110 8.64 5.77 15.29; Cl111 9.00 1.37 18.09; Cl112 6.41 3.71 17.07", "the path's end": "Al1 8.31 4.33 13.25; Al3 8.19 7.34 13.68; Al30 7.55 0.78 14.27; F38 8.41 2.72 14.00; F51 8.53 0.77 15.86; F56 6.43 1.66 15.54; F57 10.21 4.48 13.09; F59 6.54 4.74 13.94; O83 7.49 3.70 11.71; O92 8.26 5.95 12.37; Al109 7.39 1.52 17.00; Cl110 8.92 5.90 15.18; Cl111 6.63 0.11 18.31; Cl112 8.07 3.37 17.65", "the deeper bound state": "Al1 8.29 4.34 13.24; Al3 8.07 7.37 13.65; Al34 2.36 6.91 13.33; Al35 6.21 9.17 14.53; F38 8.52 2.82 13.98; F56 5.29 8.81 16.04; F57 10.21 4.59 13.14; F59 6.50 4.66 13.91; F71 2.84 7.65 14.94; O83 7.49 3.69 11.69; O92 8.21 5.95 12.38; Al109 3.90 7.76 16.38; Cl110 8.84 6.00 15.20; Cl111 4.80 5.85 16.50; Cl112 2.78 8.57 17.91"}, "notes_on_the_results": {"doubts": ["Al109–Cl110 parted between intermediate 1 and intermediate 2, where no saddle was located, so the saddles given are those of other parts of the step.", "The path's start lies 0.76 eV above the adsorbed complex. No path up to it was converged, so a higher saddle may lie there.", "By the adsorbed complex, Al17–F54 formed too. The equation doesn't show that, and the energies include it.", "In the adsorbed complex, from which the barrier counts, the gas is bonded to Al35 and F71 and not to the reacting site. In r²SCAN+rVV10 0.76 eV of that value is its move from there to the path's start."]}, "run_times": ["search for a molecule's low forms with the learned potential OrbMol-v2, 2 runs (4 atoms): 10 to 14 s each on 8 vCPUs (AMD EPYC).", "search for the step's paths with the learned potential PET-MAD and D3(BJ), 2 runs (112 atoms): 5,823 to 8,431 s each on 16 vCPUs (AMD EPYC, Intel Xeon).", "r²SCAN+rVV10 relaxation in our DFT code, with the learned potential PET-MAD choosing the steps, 32 runs (108 to 112 atoms): 34 to 246 s each on 16 vCPUs (AMD EPYC, AMD EPYC 9755, Intel Xeon, Intel Xeon 6975P-C).", "r²SCAN+rVV10 single point in our DFT code, with a search for lower electronic states, 43 runs (108 to 112 atoms): 41 to 262 s each on 16 vCPUs (AMD EPYC, AMD EPYC 9755, Intel Xeon, Intel Xeon 6975P-C).", "r²SCAN+rVV10 relaxation of a molecule in our DFT code, with the learned potential PET-MAD choosing the steps, 4 runs (4 atoms): 18 to 30 s each on 8 vCPUs (AMD EPYC, AMD EPYC 9755, Intel Xeon).", "r²SCAN+rVV10 single point of a molecule in our DFT code, with a search for lower electronic states, 6 runs (4 atoms): 20 to 39 s each on 8 vCPUs (AMD EPYC, AMD EPYC 9755, Intel Xeon).", "r²SCAN+rVV10 search for saddles and their ends in our DFT code, with the learned potential PET-MAD choosing the steps, 2 runs (112 atoms): 1,241 to 7,757 s each on 16 vCPUs (AMD EPYC, Intel Xeon).", "rev-vdW-DF2 single point of a molecule in our DFT code, with a search for lower electronic states, 5 runs (4 atoms): 16 to 26 s each on 8 vCPUs (AMD EPYC, Intel Xeon).", "RPBE single point of a molecule in our DFT code, with a search for lower electronic states, 5 runs (4 atoms): 9 to 16 s each on 8 vCPUs (AMD EPYC).", "HSE06-D3(BJ) single point of a molecule in our DFT code, with a search for lower electronic states, 5 runs (4 atoms): 17 to 32 s each on 8 vCPUs (AMD EPYC, AMD EPYC 9755, Intel Xeon).", "ωB97M-V single point of a molecule in our DFT code, with a search for lower electronic states, 5 runs (4 atoms): 35 to 69 s each on 8 vCPUs (AMD EPYC, AMD EPYC 9755, Intel Xeon).", "rev-vdW-DF2 single point in our DFT code, with a search for lower electronic states, 6 runs (108 to 112 atoms): 59 to 81 s each on 16 vCPUs (AMD EPYC 9755, Intel Xeon, Intel Xeon 6975P-C).", "RPBE single point in our DFT code, with a search for lower electronic states, 6 runs (108 to 112 atoms): 20 to 55 s each on 16 vCPUs (AMD EPYC, AMD EPYC 9755).", "HSE06-D3(BJ) single point in our DFT code, with a search for lower electronic states, 2 runs (108 atoms): 182 to 215 s each on 16 vCPUs (AMD EPYC, Intel Xeon).", "ωB97M-V single point in our DFT code, with a search for lower electronic states, 2 runs (108 atoms): 413 to 894 s each on 16 vCPUs (AMD EPYC, Intel Xeon).", "rev-vdW-DF2 single points on 5 structures in our DFT code, with a search for lower electronic states, 2 runs (112 atoms): 263 to 274 s each on 16 vCPUs (Intel Xeon, Intel Xeon 6975P-C).", "RPBE single points on 5 structures in our DFT code, with a search for lower electronic states, 2 runs (112 atoms): 170 to 511 s each on 16 vCPUs (AMD EPYC 9755, Intel Xeon).", "HSE06-D3(BJ) single points on 5 structures in our DFT code, with a search for lower electronic states, 2 runs (112 atoms): 61 to 67 s each on one H100.", "ωB97M-V single points on 5 structures in our DFT code, with a search for lower electronic states, 2 runs (112 atoms): 121 to 139 s each on one H100.", "r²SCAN+rVV10 force constants by finite differences in our DFT code, 13 runs (108 to 112 atoms): 297 to 1,678 s each on 16 vCPUs (AMD EPYC, AMD EPYC 9755, Intel Xeon, Intel Xeon 6975P-C).", "r²SCAN+rVV10 force constants by finite differences in our DFT code, 3 runs (4 atoms): 93 to 147 s each on 8 vCPUs (AMD EPYC, AMD EPYC 9755, Intel Xeon).", "search for bound states with the learned potential PET-MAD and D3(BJ), 2 runs (112 atoms): 208 to 331 s each on 16 vCPUs (AMD EPYC 9755, Intel Xeon).", "HSE06-D3(BJ) single point in our DFT code, with a search for lower electronic states, 4 runs (108 to 112 atoms): 13 to 19 s each on one H100.", "ωB97M-V single point in our DFT code, with a search for lower electronic states, 4 runs (108 to 112 atoms): 23 to 32 s each on one H100.", "search for low forms with the learned potential PET-MAD and D3(BJ), 5 runs (104 to 108 atoms): 659 to 4,035 s each on 16 vCPUs (AMD EPYC, Intel Xeon).", "search for low forms with the learned potential PET-MAD and D3(BJ) (108 atoms): 3,454 s on 32 vCPUs (AMD EPYC).", "r²SCAN+rVV10 relaxation of a molecule in our DFT code, with the learned potential OrbMol-v2 choosing the steps, 2 runs (4 atoms): 14 to 15 s each on 16 vCPUs (AMD EPYC)."]}